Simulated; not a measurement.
{"formula": "Ba2AgAl4Si3", "space_group": "P-4m2", "property": "Bader charges", "method": {"name": "r²SCAN, with Bader's analysis of the density", "program": "our DFT code", "known_error": "In our tests on over 100 crystals, our DFT code's and VASP's mean charges of an element differed by 0.01 e in the median, and by about 0.3 e at most, in perchlorates, where our DFT code's match a calculation with all the electrons."}, "notes": ["Sites are numbered by element in the order of the structure's list, and are given only where an element's atoms differ by 0.05 e or more.", "A Bader charge is not an oxidation state: in a salt it's usually smaller, and in an alloy it also counts how the atoms share the space.", "Our own script averages the atoms' charges, and gives any maximum of the density on a bond between two like atoms of a non-metal or metalloid to those atoms.", "Electrons between the atoms, as in an electride, count as an atom's unless the density has a maximum there."], "structure": {"cell": {"a": 4.577, "c": 10.527}, "sites": [["Ba", "2g", 0, 0.5, 0.2482], ["Ag", "1a", 0, 0, 0], ["Al", "1c", 0.5, 0.5, 0.5], ["Al", "1d", 0, 0, 0.5], ["Al", "2g", 0, 0.5, 0.8759], ["Si", "1b", 0.5, 0.5, 0], ["Si", "2g", 0, 0.5, 0.6215]], "relaxed_in": "r²SCAN", "starting_structure": "a calculated one from the Alexandria database"}, "values": {"mean_charges_e": {"Ba": 1.18, "Ag": -1.32, "Al": 1.26, "Si": -2.03}, "charges_of_unlike_sites_e": {"Al1": 1.31, "Al2": 1.33, "Al3": 1.2, "Si1": -1.57, "Si2": -2.26}, "mean_basin_volumes_Å3": {"Ba": 25.5, "Ag": 26.6, "Al": 12.0, "Si": 31.6}}, "ground_state": {"method": "r²SCAN", "program": "our DFT code", "energy_above_hull_meV_per_atom": 91, "magnetic_order": "none"}, "run_times": {"this_property": ["Our DFT code, r²SCAN single point with Bader charges (10 atoms, 384 k-points): 29 s on 4 vCPUs (AMD EPYC)."]}}